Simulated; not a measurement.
{"material": "amorphous SiO₂/largely crystalline HfO₂ with an oxide layer of 75% Yb and 25% Ti", "family": "dipole layers between amorphous silica and largely crystalline hafnia", "design": {"dopant": "Ti", "codopant": "Yb", "share": 75}, "added_cations_1e14_per_cm2": {"Ti": 1.81, "Yb": 5.44}, "method": "Learned potentials made this structure. NEP89 quenched the two films, and PET-MAD relaxed them, and then, with every mass set to 25 u, melted the middle of the stack at 5000 K, held it at 3200 K for 4.5 ps, cooled it to 1400 K in 9 ps and then to 100 K, and relaxed it. r²SCAN in VASP at 420 eV (PAW, Γ point, dipole correction) then relaxed it for up to 12 steps, towards 0.12 eV/Å. Atoms tagged 0 stayed where the potentials put them, and those tagged 2 moved as one body. A threshold shift is the vacuum step of a blank, which is the same stack with a layer of HfO₂, less this stack's. The learned potential is poor for open 4f shells, so it melted Lu in place of Yb, and only the DFT relaxation tells the two apart. There Yb is trivalent, with its 4f electrons held in the core, so their levels are left out of the gap. Our DFT code has no PAW file of Eu, Gd or Yb with 4f in the core, so VASP calculated these cells. The undoped ones are our DFT code's.", "check_against_measurements": "This method missed its check: for six elements, differences between mean shifts were 0.32 V off, where 0.25 was allowed and predicting no change gives 0.44. That supports a large change's direction, and not its size. The other quantities are unchecked. Measured with Ti alone, in other stacks: about +0.25 V for 1 nm of its oxide (Maeng et al., Applied Physics Letters 96, 082905, 2010). No measured shift was compared for Yb.", "limits": "There is no silicon channel, gate metal or fixed charge, and the layer was put at the interface by hand. The potentials have no explicit long-range electrostatics. PET-MAD's energies favour large dipoles more than r²SCAN's do, so it probably exaggerates differences between layers. The slab's free faces can set its gap. The melt's height is fixed by an assumed volume for each oxide, which the added thickness mostly repeats.", "note": "This is one small glass. Its step scatters from glass to glass by 0.6 to 1.2 V, depending on the layer, so only the mean of many is a prediction. A state's shares are of its weight inside VASP's PAW spheres, and another division would give other shares.", "zero_of_the_shifts": "The blank only adds HfO₂ to HfO₂, which should shift nothing, yet its vacuum step lies 0.26 ± 0.05 V from that of the stack with no layer, for an unknown cause. So the zero of these shifts is unsure by about that much, and those from the blank were mostly more negative than the measured ones. This layer's mean shift is negative from the blank and positive from the stack with no layer, so the calculation doesn't show which way it moves a threshold.", "threshold_shift_of_all_cells_V": {"mean": -0.137, "standard_error": 0.068, "cells": 126, "mean_from_the_stack_with_no_layer": 0.123}, "r2SCAN": {"vacuum_step_hafnia_less_silica_eV": -0.73, "slab_gap_eV": 2.845, "highest_filled_state_shares": {"O": 0.96, "Si": 0.0, "Hf": 0.04, "Yb": 0.0, "Ti": 0.0}, "lowest_empty_state_shares": {"O": 0.11, "Si": 0.01, "Hf": 0.02, "Yb": 0.02, "Ti": 0.84}, "threshold_shift_V": -0.915, "largest_force_left_eV_per_angstrom": 0.081, "dopants": {"Ti": {"effective_coordination_number": 3.83, "oxygen_bond_angstrom": 1.836, "share_of_its_oxygens_on_Si": 0.62, "share_of_its_oxygens_on_Hf": 0.5}, "Yb": {"effective_coordination_number": 5.1, "oxygen_bond_angstrom": 2.195, "share_of_its_oxygens_on_Si": 0.41, "share_of_its_oxygens_on_Hf": 0.69}}, "Si_O_Si_bridges": 40, "oxygens_on_one_Si": 16, "O_O_bonds": 0}, "structure_from_the_learned_potentials": {"cell_angstrom": [10.5, 10.5, 29.0], "elements": "O Si Si O O Si Si O O Si O O Si O O O O O Si O O O O O O O O O Si O O Si O O O Si Si O O O Si O O O Si O O Si O O Si Si Si O Si O O O O Si O O Si Si Si O Si Si O O O O O O Hf O Hf Hf O O O O Hf Hf O Hf O O O O O O Hf Hf O O Hf Hf O O Hf O O Hf Hf O O O O Hf Hf O O Hf O O Hf O O O O O Hf O O Hf O Hf O Hf O O O O Hf O O O Hf O O O O Hf O Yb Yb Ti O Yb O O Ti O O Yb Yb O O O O O Yb O O", "tags": "011101000001011010001111010101010000000011110111101000111001010111011001112211222121221112221211221122122221111211211122121212111222221211221121111111111111111111111", "positions_angstrom": [[0.079, 10.281, 7.79], [7.307, 9.567, 14.681], [8.276, 5.456, 10.672], [1.118, 3.744, 9.98], [1.404, 2.57, 7.587], [7.107, 3.022, 9.236], [5.028, 10.358, 7.155], [2.867, 2.865, 5.476], [10.083, 4.404, 7.81], [9.795, 4.608, 6.199], [2.537, 8.238, 8.559], [6.133, 1.901, 9.841], [1.362, 2.436, 5.965], [0.273, 8.554, 10.193], [3.85, 1.286, 10.765], [9.0, 10.304, 5.631], [7.336, 5.694, 11.987], [5.268, 10.115, 8.734], [1.043, 3.939, 8.386], [8.203, 4.44, 5.847], [8.492, 9.281, 9.359], [8.865, 9.22, 14.466], [1.589, 8.362, 14.213], [3.928, 9.033, 13.068], [4.459, 1.349, 6.851], [10.188, 2.493, 12.215], [0.972, 0.906, 5.575], [5.68, 10.03, 11.265], [0.024, 10.211, 6.153], [4.846, 4.561, 12.157], [4.045, 9.175, 6.622], [7.17, 1.766, 13.332], [6.815, 3.069, 7.631], [0.403, 8.743, 5.632], [2.076, 5.134, 7.992], [9.358, 0.05, 8.843], [3.682, 5.298, 8.213], [0.218, 3.483, 5.438], [10.279, 6.094, 5.749], [7.656, 1.917, 5.512], [5.343, 8.841, 12.3], [1.665, 4.756, 12.408], [9.733, 4.983, 11.249], [2.764, 2.127, 14.214], [0.621, 7.326, 6.372], [4.191, 5.388, 9.734], [7.956, 1.199, 12.029], [5.15, 0.584, 10.12], [8.854, 8.173, 11.887], [2.228, 7.192, 6.161], [3.117, 8.903, 14.491], [4.264, 2.882, 6.322], [7.805, 0.562, 6.376], [8.265, 0.832, 7.922], [9.186, 1.827, 11.142], [2.938, 2.018, 16.852], [7.004, 4.645, 9.807], [6.435, 10.212, 6.372], [4.238, 3.925, 7.58], [0.884, 4.995, 11.017], [4.31, 6.599, 7.46], [1.38, 6.333, 10.234], [3.308, 7.849, 7.17], [2.395, 1.177, 15.487], [1.172, 7.629, 9.238], [9.925, 0.778, 10.167], [7.058, 3.302, 6.06], [9.164, 8.195, 10.356], [6.544, 8.79, 13.417], [5.545, 3.432, 5.443], [0.199, 7.421, 7.956], [8.543, 2.823, 9.989], [1.599, 5.848, 15.953], [3.299, 10.291, 15.283], [4.257, 3.746, 22.036], [0.375, 3.749, 23.511], [7.015, 6.854, 16.601], [6.02, 4.412, 14.015], [5.672, 5.501, 21.553], [3.143, 5.496, 21.748], [2.817, 0.245, 23.559], [9.908, 5.54, 13.944], [6.92, 1.995, 23.137], [5.124, 5.332, 19.309], [8.394, 5.497, 21.748], [6.921, 8.995, 23.137], [6.15, 3.452, 15.771], [5.133, 2.704, 18.053], [6.843, 6.079, 14.668], [8.066, 7.245, 23.56], [5.626, 3.749, 23.508], [5.67, 1.999, 21.551], [3.286, 2.008, 18.965], [1.672, 8.994, 23.138], [0.046, 5.496, 18.178], [9.649, 3.858, 19.973], [1.671, 5.495, 23.139], [4.258, 7.247, 22.038], [1.692, 8.739, 17.201], [1.514, 0.649, 18.949], [1.671, 1.996, 23.136], [0.376, 0.249, 23.51], [8.758, 2.144, 18.056], [9.509, 3.746, 22.036], [9.508, 7.248, 22.037], [0.375, 7.251, 23.513], [0.421, 2.0, 21.553], [10.262, 3.454, 15.278], [6.641, 10.032, 18.866], [1.484, 5.306, 19.532], [8.675, 5.543, 19.195], [3.144, 8.995, 21.748], [1.589, 3.224, 19.162], [2.985, 7.256, 17.282], [8.067, 0.245, 23.559], [4.031, 3.772, 19.999], [10.353, 1.978, 19.31], [9.068, 7.027, 15.932], [2.816, 7.243, 23.561], [3.143, 1.998, 21.747], [9.515, 7.235, 19.98], [8.393, 8.997, 21.748], [5.058, 9.157, 19.366], [2.817, 3.745, 23.562], [3.129, 5.33, 18.216], [9.507, 0.247, 22.035], [4.037, 0.311, 19.847], [7.105, 3.158, 17.635], [6.802, 8.764, 15.989], [4.256, 0.247, 22.036], [5.625, 0.25, 23.509], [0.422, 5.501, 21.554], [8.394, 1.997, 21.747], [5.625, 7.25, 23.512], [0.884, 9.196, 19.054], [0.422, 9.0, 21.552], [5.242, 7.401, 11.536], [1.858, 7.323, 19.287], [6.922, 5.495, 23.138], [5.672, 8.999, 21.554], [4.621, 7.165, 19.959], [7.334, 7.087, 18.604], [8.067, 3.745, 23.561], [10.13, 5.342, 16.146], [4.091, 4.78, 14.547], [8.474, 7.157, 13.616], [4.099, 3.902, 16.498], [5.482, 5.69, 10.983], [8.602, 6.741, 9.756], [3.645, 2.614, 12.401], [4.416, 8.484, 17.672], [0.879, 0.686, 15.63], [9.82, 3.716, 13.615], [7.1, 0.675, 14.534], [6.946, 4.364, 19.296], [8.325, 9.016, 19.285], [2.394, 6.113, 14.072], [9.676, 0.145, 19.963], [5.682, 2.364, 13.11], [5.406, 5.678, 17.268], [8.232, 4.912, 17.165], [7.954, 3.211, 13.692], [0.112, 9.281, 15.764], [9.833, 9.185, 17.839], [3.675, 7.546, 15.257]]}, "structure_after_r2SCAN": {"cell_angstrom": [10.5, 10.5, 29.0], "elements": "O Si Si O O Si Si O O Si O O Si O O O O O Si O O O O O O O O O Si O O Si O O O Si Si O O O Si O O O Si O O Si O O Si Si Si O Si O O O O Si O O Si Si Si O Si Si O O O O O O Hf O Hf Hf O O O O Hf Hf O Hf O O O O O O Hf Hf O O Hf Hf O O Hf O O Hf Hf O O O O Hf Hf O O Hf O O Hf O O O O O Hf O O Hf O Hf O Hf O O O O Hf O O O Hf O O O O Hf O Yb Yb Ti O Yb O O Ti O O Yb Yb O O O O O Yb O O", "tags": "011101000001011010001111010101010000000011110111101000111001010111011001112211222121221112221211221122122221111211211122121212111222221211221121111111111111111111111", "positions_angstrom": [[0.079, 10.281, 7.79], [7.112, 9.565, 14.619], [8.252, 5.486, 10.601], [1.102, 3.715, 9.973], [1.404, 2.57, 7.587], [7.058, 3.03, 9.232], [5.028, 10.358, 7.155], [2.867, 2.865, 5.476], [10.083, 4.404, 7.81], [9.795, 4.608, 6.199], [2.537, 8.238, 8.559], [6.05, 1.934, 9.816], [1.362, 2.436, 5.965], [0.27, 8.57, 10.186], [3.729, 1.366, 10.661], [9.0, 10.304, 5.631], [7.294, 5.772, 11.889], [5.268, 10.115, 8.734], [1.043, 3.939, 8.386], [8.203, 4.44, 5.847], [8.487, 9.276, 9.332], [8.67, 9.242, 14.396], [1.396, 8.358, 14.102], [3.758, 9.009, 12.969], [4.459, 1.349, 6.851], [10.063, 2.484, 12.233], [0.972, 0.906, 5.575], [5.533, 10.106, 11.268], [0.024, 10.211, 6.153], [4.775, 4.61, 12.116], [4.045, 9.175, 6.622], [6.954, 1.755, 13.25], [6.815, 3.069, 7.631], [0.403, 8.743, 5.632], [2.076, 5.134, 7.992], [9.358, 0.05, 8.843], [3.682, 5.298, 8.213], [0.218, 3.483, 5.438], [10.279, 6.094, 5.749], [7.656, 1.917, 5.512], [5.192, 8.864, 12.232], [1.646, 4.707, 12.342], [9.686, 4.964, 11.183], [2.595, 2.14, 14.138], [0.621, 7.326, 6.372], [4.15, 5.371, 9.732], [7.822, 1.184, 11.994], [5.051, 0.633, 10.086], [8.832, 8.143, 11.856], [2.228, 7.192, 6.161], [2.93, 8.884, 14.381], [4.264, 2.882, 6.322], [7.805, 0.562, 6.376], [8.265, 0.832, 7.922], [9.088, 1.798, 11.148], [2.683, 1.954, 16.757], [6.981, 4.659, 9.764], [6.435, 10.212, 6.372], [4.238, 3.925, 7.58], [0.831, 4.976, 10.982], [4.31, 6.599, 7.46], [1.336, 6.326, 10.225], [3.308, 7.849, 7.17], [2.185, 1.15, 15.37], [1.167, 7.636, 9.24], [9.88, 0.769, 10.19], [7.058, 3.302, 6.06], [9.158, 8.194, 10.33], [6.39, 8.77, 13.338], [5.545, 3.432, 5.443], [0.199, 7.421, 7.956], [8.481, 2.801, 9.988], [1.349, 5.912, 15.876], [3.101, 10.277, 15.166], [4.012, 3.677, 21.849], [0.13, 3.68, 23.323], [6.761, 6.803, 16.497], [5.791, 4.38, 13.98], [5.428, 5.432, 21.366], [2.898, 5.427, 21.561], [2.572, 0.176, 23.371], [9.745, 5.518, 13.866], [6.676, 1.926, 22.949], [4.891, 5.277, 19.15], [8.149, 5.428, 21.561], [6.677, 8.926, 22.949], [5.902, 3.372, 15.669], [4.887, 2.625, 17.929], [6.636, 6.038, 14.566], [7.821, 7.176, 23.373], [5.381, 3.68, 23.321], [5.425, 1.93, 21.364], [3.048, 1.947, 18.86], [1.427, 8.925, 22.95], [-0.184, 5.424, 18.077], [9.373, 3.774, 19.812], [1.427, 5.426, 22.951], [4.013, 7.178, 21.85], [1.539, 8.784, 17.098], [1.282, 0.616, 18.837], [1.427, 1.926, 22.949], [0.131, 0.18, 23.322], [8.508, 2.116, 17.91], [9.264, 3.677, 21.849], [9.263, 7.179, 21.849], [0.13, 7.182, 23.325], [0.176, 1.931, 21.365], [10.04, 3.448, 15.283], [6.41, 9.95, 18.734], [1.29, 5.244, 19.386], [8.433, 5.465, 19.066], [2.899, 8.926, 21.561], [1.344, 3.18, 19.027], [2.735, 7.226, 17.17], [7.822, 0.176, 23.372], [3.778, 3.728, 19.831], [10.111, 1.931, 19.155], [8.822, 7.008, 15.825], [2.572, 7.174, 23.374], [2.898, 1.929, 21.56], [9.263, 7.164, 19.816], [8.148, 8.928, 21.561], [4.824, 9.083, 19.203], [2.573, 3.676, 23.374], [2.896, 5.282, 18.055], [9.262, 0.178, 21.848], [3.796, 0.228, 19.672], [6.846, 3.102, 17.518], [6.598, 8.723, 15.896], [4.012, 0.178, 21.848], [5.38, 0.182, 23.322], [0.178, 5.432, 21.366], [8.149, 1.928, 21.559], [5.38, 7.18, 23.324], [0.674, 9.172, 18.92], [0.177, 8.93, 21.365], [5.153, 7.455, 11.417], [1.615, 7.271, 19.11], [6.677, 5.426, 22.95], [5.427, 8.93, 21.366], [4.356, 7.095, 19.795], [7.079, 7.017, 18.483], [7.823, 3.676, 23.373], [9.896, 5.351, 16.077], [3.862, 4.754, 14.469], [8.28, 7.152, 13.564], [3.844, 3.81, 16.38], [5.457, 5.73, 10.951], [8.621, 6.752, 9.684], [3.427, 2.695, 12.306], [4.26, 8.35, 17.512], [0.662, 0.669, 15.458], [9.593, 3.686, 13.607], [6.858, 0.667, 14.456], [6.701, 4.311, 19.152], [8.109, 8.947, 19.118], [2.182, 6.109, 14.007], [9.435, 0.091, 19.786], [5.474, 2.356, 12.991], [5.205, 5.562, 17.128], [7.998, 4.877, 17.037], [7.731, 3.206, 13.629], [-0.069, 9.25, 15.646], [9.641, 9.122, 17.69], [3.466, 7.521, 15.145]]}, "run_times": ["melt and quench of 2 cells with the learned potential PET-MAD, 64 runs (165 atoms): 2,220 to 6,643 s each on 4 vCPUs (AMD EPYC, Intel Xeon).", "r²SCAN relaxation in VASP, 127 runs (165 atoms): 1,233 to 15,288 s each on 16 vCPUs (AMD EPYC, Intel Xeon).", "HSE06 single point in VASP, 4 runs (165 atoms): 1,239 to 1,842 s each on 16 vCPUs (AMD EPYC, Intel Xeon)."]}